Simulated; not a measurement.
{"formula": "NaLa2PaN4", "space_group": "Fmm2", "property": "relaxed structure and formation energy", "method": {"name": "r²SCAN", "program": "dft", "known_error": "On compounds of Pa to Cm in our tests, with or without rVV10, it missed over 50 measured formation enthalpies by 0.07 to 0.08 eV per atom and 147 volumes by 2.2% on average. Its competing phases and elements may have used any of our builds. Put on one zero, their energies agreed within 0.13 meV per atom in nine of ten, but about one magnetic run in fifty ended in another state."}, "notes": ["A learned potential took the relaxation's first steps, and DFT finished it. No distortion of lower symmetry was looked for, except any that an order of spins or orbitals brings, so the crystal may be unstable against one.", "The values with spin–orbit coupling rest on a further run, with no atom moved. All the others leave it out. With Pa to Cm we haven't tested the coupling's effect on the formation energy against measurement, and it can differ much between functionals and between programs.", "The hull is built from a list of measured and predicted phases of these elements, in the same method. Most of those were relaxed by a learned potential and then loosely by DFT, which in a few left the potential's cell as it was.", "In our tests the cohesive energies of Th to Cm missed by up to 1 eV per atom.", "A label such as N1 counts that element's sites, in the structure's order.", "The formation energy is relative to bcc Na, double hcp La, tetragonal Pa and N₂ molecules.", "Our list of phases has no other structure of this formula, so none was compared.", "Few compounds of Pa have been made, so a missing competing phase is likelier than usual.", "Protactinium has no stable isotope, so this crystal is radioactive.", "Its two gaps alone don't show whether spin–orbit coupling has inverted the bands.", "With spin–orbit coupling a gap in r²SCAN is usually too narrow, unless the bands are inverted, so it needn't be nearer the real one than the gap without."], "caution": "Some of these results are doubtful; see the notes after them.", "structure": {"cell": {"a": 7.166, "b": 10.622, "c": 7.155}, "sites": [["Na", "4a", 0, 0, 0], ["La", "8b", 0.25, 0.25, 0.2468], ["Pa", "4a", 0, 0, 0.485], ["N", "8c", 0, 0.2073, 0.497], ["N", "8d", 0.2347, 0, 0.2697]], "relaxed_in": "r²SCAN", "before_relaxation": {"source": "a calculated one from the Alexandria database", "space_group": "Fmm2", "cell": {"a": 7.189, "b": 10.642, "c": 7.174}, "sites": [["Na", "4a", 0, 0, 0], ["La", "8b", 0.25, 0.25, 0.247], ["Pa", "4a", 0, 0, 0.485], ["N", "8c", 0, 0.2078, 0.4973], ["N", "8d", 0.2341, 0, 0.2707]]}}, "values": {"formation_energy_eV_per_atom": -1.435, "energy_above_hull_meV_per_atom": 48, "cohesive_energy_eV_per_atom": 5.74, "band_gap_eV": 0.66, "gap_is_direct": false, "least_direct_gap_eV": 0.73, "density_g_per_cm3": 7.17, "volume_Å3_per_atom": 17.02, "magnetic_order": "none", "formation_energy_with_spin_orbit_eV_per_atom": -1.445, "band_gap_with_spin_orbit_eV": 0.43, "least_direct_gap_with_spin_orbit_eV": 0.49, "dimensions_of_bonding": 3, "is_polar": true, "nearest_neighbours_Å": {"Pa–N": 2.2, "Na–N": 2.52, "La–N": 2.57}, "neighbours": {"Na": "6 N (2 at 2.52, 2 at 2.56 and 2 at 3.11 Å) [NaN₆ octahedron, uneven bonds, angles 82 to 98°]", "La": "6 N (4 at 2.57 and 2 at 2.66 Å), 4 La at 3.58 Å, 4 Pa (2 at 3.63 and 2 at 3.71 Å) and 4 Na (2 at 3.66 and 2 at 3.68 Å) [LaN₆ octahedron, angles 76 to 101°]", "Pa": "6 N (2 at 2.20, 2 at 2.28 and 2 at 2.79 Å), 4 Na (1 at 3.47, 2 at 3.58 and 1 at 3.69 Å) and 8 La (4 at 3.63 and 4 at 3.71 Å) [PaN₆ octahedron, uneven bonds, angles 86 to 95°]", "N1": "1 Pa at 2.20 Å, 4 La at 2.57 Å and 1 Na at 3.11 Å", "N2": "2 Pa at 2.28 and 2.79 Å, 2 Na at 2.52 and 2.56 Å and 2 La at 2.66 Å"}, "lowest_mixture_of_other_formulas": [{"formula": "LaN", "space_group": "I4mm", "share_of_atoms": 0.5, "formation_energy_eV_per_atom": -1.531, "structure_is_from": "our own calculations"}, {"formula": "NaPaN2", "space_group": "R-3m", "share_of_atoms": 0.5, "formation_energy_eV_per_atom": -1.435, "structure_is_from": "OQMD"}], "energy_above_that_mixture_meV_per_atom": 48}, "notes_on_the_results": {"notes": ["With a gap as narrow as this crystal's, r²SCAN can put the wrong valley lowest, as it does in Ge.", "Through its 6 N, Na shares edges with 8 La and 4 Pa, and corners with 4 Na (Na–N–Na 172°) and 2 Pa. Through its 6 N, La shares edges with 4 Na, 4 La and 4 Pa, and corners with 6 La (La–N–La 160 to 172°). Through its 6 N, Pa shares edges with 4 Na and 8 La, and corners with 2 Na and 4 Pa (Pa–N–Pa 176°).", "The LaN in the mixture lies 12 meV per atom below a measured form, which is in space group Fm-3m (COD 1537959).", "No moments survive from a start with parallel spins.", "The band gap is indirect, from the zone-boundary point k = (1, 0, 0) to Γ. The least direct gap lies at Γ. Here k is in the reciprocal axes of the conventional cell.", "At its size, the gap in r²SCAN is typically 20 to 40% too narrow, by our tests, and can be under half the real one."]}, "run_times": {"relaxation_and_ground_state": ["The learned potential PET-MAD, first guess at the structure, which DFT may not use (8 atoms): 14 s on 4 vCPUs (Intel Xeon).", "r²SCAN single point, 3 runs (8 atoms): from 11 s (96 k-points) to 27 s (75 k-points, spin-polarised) on 4 vCPUs (Intel Xeon), summing to 61 s.", "r²SCAN relaxation (8 atoms, 128 k-points, 7 steps): 36 s on 4 vCPUs (Intel Xeon).", "r²SCAN single point with band energies, 2 runs (8 atoms, 144 k-points): 26 s (bands at 22 k-points) and 33 s (bands at 160 k-points) on 4 vCPUs (Intel Xeon).", "r²SCAN+SOC single point with band energies (8 atoms, 96 k-points, bands at 10 k-points): 30 s on 4 vCPUs (Intel Xeon).", "r²SCAN+SOC single point with band energies (8 atoms, 96 k-points, with a search for the band edges over many further k-points): 8 s on 16 vCPUs (AMD EPYC).", "Together these used 15 vCPU-minutes."]}}